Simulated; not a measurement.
{"formula": "EuGe2", "space_group": "Cmmm", "property": "relaxed structure and formation energy", "method": {"name": "r²SCAN", "program": "dft", "known_error": "On alloys and other crystals with few anions or none in our tests, it missed measured formation enthalpies by 0.05 eV per atom and volumes by 1.5% on average. Its competing phases and elements may have used one too. Put on one zero, their energies agreed within 0.13 meV per atom in nine of ten, but about one magnetic run in fifty ended in another state."}, "notes": ["A learned potential took the relaxation's first steps, and DFT finished it. No distortion of lower symmetry was looked for, except any that an order of spins or orbitals brings, so the crystal may be unstable against one.", "The hull is built from a list of measured and predicted phases of these elements, in the same method. Most of those were relaxed by a learned potential and then loosely by DFT, which in a few left the potential's cell as it was.", "The states at the Fermi level are averaged over about 0.1 eV.", "r²SCAN puts Eu's filled 4f levels too high, which narrows the gap of a compound of divalent Eu or closes it, and its volume can be 5% too small.", "r²SCAN can choose the wrong magnetic order in a metal."], "structure": {"cell": {"a": 4.565, "b": 7.216, "c": 4.297}, "sites": [["Eu", "2a", 0, 0, 0], ["Ge", "4j", 0, 0.3275, 0.5]], "relaxed_in": "r²SCAN", "before_relaxation": {"source": "a calculated one from the Materials Project", "space_group": "P-3m1", "cell": {"a": 4.358, "c": 4.291}, "sites": [["Eu", "1a", 0, 0, 0], ["Ge", "2d", "1/3", "2/3", 0.4843]]}}, "values": {"formation_energy_eV_per_atom": -0.555, "energy_above_hull_meV_per_atom": 54, "cohesive_energy_eV_per_atom": 3.87, "band_gap_eV": 0.0, "states_at_fermi_level_per_eV_per_atom": 0.45, "unenhanced_sommerfeld_coefficient_mJ_per_K2_per_mol_of_atoms": 1.07, "density_g_per_cm3": 6.97, "volume_Å3_per_atom": 23.59, "magnetic_order": "antiferromagnetic", "kind_of_order_is_decided_in_this_method": true, "net_moment_μB_per_formula_unit": 0.0, "dimensions_of_bonding": 3, "is_polar": false, "nearest_neighbours_Å": {"Ge–Ge": 2.49, "Eu–Ge": 3.19}, "neighbours": {"Eu": "12 Ge (4 at 3.19 and 8 at 3.37 Å)", "Ge": "3 Ge (1 at 2.49 and 2 at 2.54 Å) and 6 Eu (2 at 3.19 and 4 at 3.37 Å)"}, "lowest_mixture_of_other_formulas": [{"formula": "Eu3Ge5", "space_group": "Cmcm", "share_of_atoms": 0.889, "formation_energy_eV_per_atom": -0.666, "structure_is_from": "the Materials Project"}, {"formula": "Ge", "share_of_atoms": 0.111}], "energy_above_that_mixture_meV_per_atom": 37}, "measured": ["Measured on EuGe2 (hexagonal, EuGe2 type, P-3m1): density 6.67 g/cm³ (pycnometry)."], "notes_on_the_results": {"notes": ["The crystal's relaxation began in space group P-3m1 with 3 atoms in the primitive cell, and didn't keep that symmetry.", "The formation energy is relative to distorted bcc Eu (antiferromagnetic in r²SCAN) and diamond Ge.", "The crystal lies 54 meV per atom above another structure of this formula, one from the Materials Project in space group P-3m1. That structure has a formation energy of −0.608 eV per atom and 23.8 Å³ per atom, and is listed with 3 atoms in its primitive cell. On its own mesh of k-points, that structure's gap is zero in r²SCAN."]}, "run_times": {"relaxation_and_ground_state": ["The learned potential PET-OMat, first guess at the structure, which DFT may not use (3 atoms): 7 s on 4 vCPUs (Intel Xeon).", "r²SCAN single point, 9 runs (spin-polarised): from 7 s (3 atoms, 144 k-points) to 15 s (6 atoms, 450 k-points, light settings) on 4 vCPUs (AMD EPYC), summing to 88 s.", "r²SCAN single point, 2 runs (6 atoms, 2,048 k-points, spin-polarised): 19 to 22 s each on 16 vCPUs (AMD EPYC).", "r²SCAN relaxation (3 atoms, 675 k-points, spin-polarised, 6 steps): 18 s on 4 vCPUs (AMD EPYC).", "r²SCAN relaxation, 5 runs (spin-polarised): from 11 s (6 atoms, 280 k-points, 5 steps) to 37 s (6 atoms, 2,048 k-points, 5 steps) on 16 vCPUs (AMD EPYC), summing to 97 s.", "r²SCAN single point with band energies (6 atoms, 2,048 k-points, bands at 282 k-points, spin-polarised): 21 s on 16 vCPUs (AMD EPYC).", "Together these used 50 vCPU-minutes."]}}